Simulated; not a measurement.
{"formula": "C7H13IO5", "space_group": "C2", "property": "electric field gradients and quadrupole couplings", "method": {"name": "r²SCAN+rVV10", "program": "dft", "known_error": "In our tests on 74 crystals, 83 quadrupole couplings of various elements lay typically 10% from the measured ones, and within 25% four times in five, though small ones can be far off."}, "notes": ["The gradients are for atoms at rest. Vzz is the tensor's principal value of largest size. A coupling is the size of eQVzz/h, for the isotope's tabulated quadrupole moment Q (Stone, IAEA, INDC(NDS)-0833, 2021). A site's number counts its element's sites in the structure's order.", "Spin–orbit coupling is left out, which can move the gradients at and beside I. In our tests it moved some heavy elements' by next to nothing, and Bi's in Bi₂Se₃ by over half.", "Our tests had no ²H. Where water or a CH₃, NH₃ or NH₄ group turns, a measured coupling is an average, and can be far smaller.", "The remaining notes are on the crystal's structure and ground state.", "In a crystal of molecules, the gap in r²SCAN+rVV10 was typically 35 to 45% narrower than by G₀W₀ in our tests."], "caution": "Some of these results are doubtful; see the notes after them.", "structure": {"cell": {"a": 16.471, "b": 4.451, "c": 15.262, "beta": 119.01}, "sites": [["C", "4c", 0.0124, 0, 0.3141], ["C", "4c", 0.024, 0.1398, 0.2312], ["C", "4c", 0.0678, 0.9767, 0.685], ["C", "4c", 0.0633, 0.3253, 0.8366], ["C", "4c", 0.1481, 0.1311, 0.8651], ["C", "4c", 0.1574, 0.0867, 0.7715], ["C", "4c", 0.224, 0.3497, 0.6867], ["H", "4c", 0.0245, 0.6181, 0.9013], ["H", "4c", 0.0774, 1.0035, 0.1466], ["H", "4c", 0.0712, 0.8725, 0.6226], ["H", "4c", 0.0654, 0.5163, 0.7926], ["H", "4c", 0.0833, 0.2946, 0.2634], ["H", "4c", 0.111, 0.2383, 0.0383], ["H", "4c", 0.1377, 0.9127, 0.8911], ["H", "4c", 0.173, 0.2798, 0.6108], ["H", "4c", 0.1903, 0.0138, 0.1063], ["H", "4c", 0.2125, 0.9225, 0.7872], ["H", "4c", 0.2174, 0.6928, 0.2829], ["H", "4c", 0.2359, 0.6001, 0.0108], ["H", "4c", 0.2497, 0.573, 0.6834], ["O", "4c", 0.0408, 0.9135, 0.1764], ["O", "4c", 0.0605, 0.4308, 0.9224], ["O", "4c", 0.1422, 0.144, 0.1045], ["O", "4c", 0.1843, 0.3709, 0.7507], ["O", "4c", 0.2305, 0.2636, 0.9424], ["I", "4c", 0.1336, 0.8089, 0.4328]], "relaxed_in": "r²SCAN+rVV10", "starting_structure": "a measured one from the Crystallography Open Database"}, "values": {"sites": {"C1": {"Vzz_1e21_V_per_m2": -3.29, "asymmetry": 0.56}, "C2": {"Vzz_1e21_V_per_m2": 3.13, "asymmetry": 0.49}, "C3": {"Vzz_1e21_V_per_m2": 2.66, "asymmetry": 0.32}, "C4": {"Vzz_1e21_V_per_m2": 3.47, "asymmetry": 0.29}, "C5": {"Vzz_1e21_V_per_m2": 3.78, "asymmetry": 0.1}, "C6": {"Vzz_1e21_V_per_m2": 3.49, "asymmetry": 0.4}, "C7": {"Vzz_1e21_V_per_m2": 4.0, "asymmetry": 0.02}, "H1": {"Vzz_1e21_V_per_m2": 3.33, "asymmetry": 0.16, "isotope": "2H", "quadrupole_coupling_size_MHz": 0.23, "highest_NQR_line_MHz": 0.182}, "H2": {"Vzz_1e21_V_per_m2": 2.64, "asymmetry": 0.2, "isotope": "2H", "quadrupole_coupling_size_MHz": 0.182, "highest_NQR_line_MHz": 0.146}, "H3": {"Vzz_1e21_V_per_m2": 2.84, "asymmetry": 0.07, "isotope": "2H", "quadrupole_coupling_size_MHz": 0.196, "highest_NQR_line_MHz": 0.15}, "H4": {"Vzz_1e21_V_per_m2": 2.58, "asymmetry": 0.07, "isotope": "2H", "quadrupole_coupling_size_MHz": 0.178, "highest_NQR_line_MHz": 0.137}, "H5": {"Vzz_1e21_V_per_m2": 2.57, "asymmetry": 0.04, "isotope": "2H", "quadrupole_coupling_size_MHz": 0.178, "highest_NQR_line_MHz": 0.135}, "H6": {"Vzz_1e21_V_per_m2": 3.49, "asymmetry": 0.14, "isotope": "2H", "quadrupole_coupling_size_MHz": 0.241, "highest_NQR_line_MHz": 0.19}, "H7": {"Vzz_1e21_V_per_m2": 2.62, "asymmetry": 0.09, "isotope": "2H", "quadrupole_coupling_size_MHz": 0.181, "highest_NQR_line_MHz": 0.14}, "H8": {"Vzz_1e21_V_per_m2": 2.66, "asymmetry": 0.08, "isotope": "2H", "quadrupole_coupling_size_MHz": 0.184, "highest_NQR_line_MHz": 0.142}, "H9": {"Vzz_1e21_V_per_m2": 3.89, "asymmetry": 0.11, "isotope": "2H", "quadrupole_coupling_size_MHz": 0.269, "highest_NQR_line_MHz": 0.209}, "H10": {"Vzz_1e21_V_per_m2": 2.5, "asymmetry": 0.05, "isotope": "2H", "quadrupole_coupling_size_MHz": 0.173, "highest_NQR_line_MHz": 0.132}, "H11": {"Vzz_1e21_V_per_m2": 2.66, "asymmetry": 0.09, "isotope": "2H", "quadrupole_coupling_size_MHz": 0.183, "highest_NQR_line_MHz": 0.142}, "H12": {"Vzz_1e21_V_per_m2": 3.36, "asymmetry": 0.19, "isotope": "2H", "quadrupole_coupling_size_MHz": 0.232, "highest_NQR_line_MHz": 0.185}, "H13": {"Vzz_1e21_V_per_m2": 2.77, "asymmetry": 0.09, "isotope": "2H", "quadrupole_coupling_size_MHz": 0.192, "highest_NQR_line_MHz": 0.148}, "O1": {"Vzz_1e21_V_per_m2": 15.9, "asymmetry": 0.92, "isotope": "17O", "quadrupole_coupling_size_MHz": 9.82, "highest_NQR_line_MHz": 2.63}, "O2": {"Vzz_1e21_V_per_m2": -16.3, "asymmetry": 0.9, "isotope": "17O", "quadrupole_coupling_size_MHz": 10.1, "highest_NQR_line_MHz": 2.72}, "O3": {"Vzz_1e21_V_per_m2": -13.7, "asymmetry": 0.81, "isotope": "17O", "quadrupole_coupling_size_MHz": 8.48, "highest_NQR_line_MHz": 2.32}, "O4": {"Vzz_1e21_V_per_m2": -19.0, "asymmetry": 0.9, "isotope": "17O", "quadrupole_coupling_size_MHz": 11.8, "highest_NQR_line_MHz": 3.17}, "O5": {"Vzz_1e21_V_per_m2": -15.9, "asymmetry": 0.93, "isotope": "17O", "quadrupole_coupling_size_MHz": 9.82, "highest_NQR_line_MHz": 2.63}, "I": {"Vzz_1e21_V_per_m2": 103, "asymmetry": 0.08, "Vzz_axis": "towards a neighbouring C", "isotope": "127I", "quadrupole_coupling_size_MHz": 1721, "highest_NQR_line_MHz": 516}}}, "ground_state": {"method": "r²SCAN+rVV10", "program": "dft", "energy_above_hull_meV_per_atom": 223, "magnetic_order": "none"}, "notes_on_the_results": {"notes": ["Among the atoms of I, Vzz lies along 2 different directions.", "By Löwdin's projections, I's p orbital along the axis of Vzz holds 1.13 electrons, and the two across it 1.94 each on average. These counts move charge from anions to cations, so they compare only between sites with like neighbours, and to about 0.03 electron. In our tests such counts followed large changes of a gradient, but not always those of about 10%.", "Where the asymmetry is near 1, Vzz's sign and axis say little.", "The remaining notes are on the crystal's structure and ground state.", "Its volume ends 6% smaller than in the measured structure from which it began. The calculation leaves out thermal and zero-point expansion."]}, "run_times": {"this_property": ["r²SCAN+rVV10 single point with electric field gradients (52 atoms, 108 k-points): 28 s on 16 vCPUs (AMD EPYC).", "r²SCAN+rVV10 single point (52 atoms, 108 k-points): 46 s on 16 vCPUs (AMD EPYC).", "Together these used 20 vCPU-minutes."]}}